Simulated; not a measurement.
{"property": "core-level binding energies and their shifts (XPS)", "surface": "bare RuAl(110)", "species": "CF2 (difluorocarbene), adsorbed whole. Its C is bonded to 2 Ru of the surface.", "structure_from": "r²SCAN+rVV10 in our DFT code relaxed it, after a search with a learned potential. It's the lowest structure found in which the adsorbate stays whole, but the search also met a lower product of a reaction. In that functional it lies at -3.11 eV from the clean slab and the free adsorbate.", "series": ["Core levels after adsorption of CFx on bare RuAl(110), changing the number of F", "Core levels after adsorption of CF2 on bare silicides and aluminides, changing the compound"], "slab": "The slab was cut from the bulk crystal, with 4 atomic layers. The lowest 2 are held at the bulk's places. Here its cell has 32 Ru, 32 Al, C and 2 F in all, on 1.00 nm², which makes 1.00 of the added species per nm².", "definition": "A binding energy is the energy that takes one electron out of that atom's core shell, with the other electrons relaxed and the nuclei held, as in the main line of an X-ray photoelectron spectrum (XPS). It counts from the Fermi level. For a shift from a gas, the clean face's work function is added. A shift is this line less the other, so that a positive one is a higher binding energy. Its initial-state part is the change in the depth of the shell's Kohn–Sham level without a hole, and its final-state part is the rest, which is negative where the hole is better screened. Satellites, multiplets and vibrations are left out.", "method": "Plane-wave PAW DFT in VASP 6.6.1, in r²SCAN, RPBE and PBEsol, all on that one structure, with a cutoff of 450 eV, real-space projectors, Gaussian smearing of 0.15 eV, a Γ-centred 3×3 mesh, and the Coulomb kernel cut off across the vacuum. The PAW files are Ru, Al_GW, C and F. Each energy is the difference of two self-consistent total energies, with and without the hole (ΔSCF). The hole is spherical and has no spin, and the rest of the core is frozen. The runs have no spin. The electron goes to the Fermi level. Our own classical correction, for a charge and its mirror image with the calculated dipole, takes out the repulsion of the hole's periodic images. Charges are Bader's, from critic2, and count the hole's own. They're only a rough guide to a shift, since a hole makes its atom's basin swell, and the border between two atoms of one element moves easily. So a species' gain of Bader electrons overstates what the hole draws from the slab, most of all where its atom is bonded to the surface. A bond here is a distance within about 0.4 Å of the sum of two covalent radii.", "scale": "The calculation gives only differences, so each functional is made to match one measured line of each element, which no shift depends on: C 1s at 290.84 eV in CH4 gas (as given by Wang and Chong, 2025); F 1s at 694.31 eV in HF gas (as given by Beach, 1985); Ru 3d5/2 at 280 eV from the Fermi level in ruthenium (as given by the X-Ray Data Booklet); Al 2p3/2 at 72.7 eV from the Fermi level in aluminium (as given by Preobrajenski et al., 2021).", "known_errors": "Our lab check was on faces of metals, clean and with atoms or small molecules. r²SCAN missed 19 measured shifts of the substrate's own top atoms by 0.07 eV on average, or 20% of their mean size (RPBE by 0.06 eV and PBEsol by 0.06 eV), and by 0.1 at most, and had the right sign in 15 of the 15 of 0.2 eV or more. It missed 34 binding energies by 0.20 eV on average, or 0.05% (RPBE by 0.26 eV and PBEsol by 0.27 eV), and by 0.7 at most. In a change of those from one species or surface to another it missed by 0.29 eV, or 23% of the changes' mean size. That met our own marks. It had no case like this one, with such a species on this sort of substrate, so these values' errors may be larger. The scale of Ru and Al is set in a metallic crystal, and carries over to other materials less well. On such scales r²SCAN's binding energies of gases were off from measurements by -0.1 to +0.1 eV for Sn, -1.2 to -0.3 eV for Ti, -1.1 to -0.3 eV for Cr, +0.3 to +0.4 eV for Fe and +0.2 to +0.9 eV for Co (at most 0.3%), and no other element was tested. A distance between such a line and another element's has that error too, and shifts between like compounds should be surer. On the molecules by which we chose the PAW files, r²SCAN's shifts differed on average from those of all-electron PySCF, whose whole core relaxes, by 0.05 eV for C (1%; 10 molecules; 0.03 eV in the final-state part alone), 0.03 eV for F (3%; 8 molecules; 0.01 eV in the final-state part alone), 0.34 eV for Ru (5%; 3 molecules; 0.07 eV in the final-state part alone) and 0.15 eV for Al (6%; 6 molecules; 0.09 eV in the final-state part alone). In tests on Al, Cu or Ru, a line moved by 0.02 eV on average and 0.07 at most with the holes twice as far apart, at the same coverage (6 holes, in PBEsol); by 0.01 eV on average and 0.02 at most with a finer k-mesh (6 holes, in PBEsol); by 0.04 eV on average and 0.14 at most with a cutoff of 600 eV and exact projectors (6 holes, in r²SCAN). At the top of a tall species the holes' distance moved one by 0.11 eV. No thicker slab of a metal was tested. No shift of a surface species from a free molecule was checked against measurements, and such a one also has the error of the face's vacuum level. The lines are for this coverage, and include the field of the species in the other cells. In three PBEsol tests outside metals, a quarter of the coverage moved a line by 0.14 to 0.37 eV, or 14 to 27% of the species' change to the vacuum level. A line also depends on its structure: bonds 0.02 Å shorter moved one molecule's Hf 4f by 0.22 eV.", "substrate": {"about": "Its own lines are of a hole in a supercell of 128 atoms of the bulk crystal, at the slab's calculated lattice. The scales' crystals have lattices of their own, so even a pure metal's line can differ a little from the one that sets its scale.", "binding_energy_eV": {"Ru 3d5/2": {"r²SCAN": 278.67, "RPBE": 278.71, "PBEsol": 278.68}, "Al 2p3/2": {"r²SCAN": 71.62, "RPBE": 71.71, "PBEsol": 71.67}}, "clean_face's_work_function_eV": {"r²SCAN": 4.75, "RPBE": 4.58, "PBEsol": 4.8}, "work_function_with_the_species_in_r²SCAN_eV": 5.1}, "lines": [{"line": "C 1s", "atom": "C1", "which_is": "C in CF2, bonded to 2 F, and to 2 Ru of the surface", "atoms_like_it_with_itself": 1, "bond_lengths_ang": {"F": [1.39, 1.39], "surface Ru": [2.03, 2.03]}, "height_over_the_clean_face's_outermost_heavy_atom_ang": 1.5, "binding_energy_eV": {"r²SCAN": 286.73, "RPBE": 286.73, "PBEsol": 286.91}, "shifts": [{"from": "free CF2's C bonded to 2 F", "eV": {"r²SCAN": -6.72, "RPBE": -6.56, "PBEsol": -6.4}, "initial-state_part_in_r²SCAN_eV": -0.96, "final-state_part_in_r²SCAN_eV": -5.76}], "in_r²SCAN": {"bader_charge_without_and_with_the_hole_e": [0.76, 0.15], "species'_gain_of_bader_electrons_with_the_hole": 1.05, "correction_for_the_hole's_images_already_included_eV": 0.0}}, {"line": "F 1s", "atom": "F2", "which_is": "F in CF2, bonded to C", "atoms_like_it_with_itself": 2, "bond_lengths_ang": {"C": [1.39]}, "height_over_the_clean_face's_outermost_heavy_atom_ang": 2.4, "binding_energy_eV": {"r²SCAN": 685.26, "RPBE": 685.27, "PBEsol": 685.34}, "shifts": [{"from": "free CF2's F bonded to C", "eV": {"r²SCAN": -5.48, "RPBE": -5.5, "PBEsol": -5.39}, "initial-state_part_in_r²SCAN_eV": -1.58, "final-state_part_in_r²SCAN_eV": -3.9}], "in_r²SCAN": {"bader_charge_without_and_with_the_hole_e": [-0.68, -0.01], "species'_gain_of_bader_electrons_with_the_hole": 0.65, "correction_for_the_hole's_images_already_included_eV": -0.02}}, {"line": "Ru 3d5/2", "atom": "Ru3", "which_is": "surface Ru bonded to 6 Al and 4 Ru, and to C of the species", "atoms_like_it_with_itself": 2, "bond_lengths_ang": {"Al": [2.6, 2.6, 2.62, 2.62, 2.63, 2.72], "Ru": [2.92, 2.94, 3.04, 3.04], "species C": [2.03]}, "height_over_the_clean_face's_outermost_heavy_atom_ang": 0.1, "binding_energy_eV": {"r²SCAN": 278.94, "RPBE": 278.95, "PBEsol": 278.92}, "shifts": [{"from": "the substrate's own line", "eV": {"r²SCAN": 0.28, "RPBE": 0.25, "PBEsol": 0.24}, "initial-state_part_in_r²SCAN_eV": 0.28, "final-state_part_in_r²SCAN_eV": 0.0}], "in_r²SCAN": {"bader_charge_without_and_with_the_hole_e": [-1.3, -1.25], "correction_for_the_hole's_images_already_included_eV": 0.0}}], "agreement_of_the_functionals": {"shifts_whose_sign_they_agree_on": 3, "shifts_whose_sign_they_disagree_on": 0, "their_mean_span": "0.15 eV, or 4% of the shifts' mean size"}, "clean_face's_top_atoms'_binding_energies_in_r²SCAN_eV": ["Ru bonded to 6 Al and 4 Ru, 0.0 Å deep: 278.53", "Ru bonded to 8 Al and 6 Ru, 2.1 Å deep: 278.81"], "structure": {"about": "In Å, with z along the outward normal. The atoms with lines are numbered, and the rest of the species and the slab's nearest atoms follow.", "cell_ang": [[11.907, 0.0, 0.0], [-5.954, 8.42, 0.0], [0.0, 0.0, 19.0]], "atoms": ["C1 0.00 0.00 0.00", "F2 -0.01 -1.08 0.87", "Ru3 -1.46 0.00 -1.42", "F 0.01 1.07 0.88", "Ru 1.46 0.00 -1.42", "Al -2.97 -2.11 -1.53", "Al -2.97 2.12 -1.53", "Al 0.00 0.00 -3.59", "Al 0.00 2.18 -1.57", "Al 0.00 -2.17 -1.57", "Al -3.00 0.00 -3.66", "Ru -4.40 0.00 -1.53", "Ru -1.49 2.10 -3.62", "Ru -1.49 -2.09 -3.62"]}, "run_times": ["the ground state of a slab in VASP, in PBEsol and then RPBE and then r²SCAN (67 atoms): 931 s on 16 vCPUs (AMD EPYC).", "a core hole of a slab in VASP, in PBEsol and then RPBE and then r²SCAN, 3 runs (67 atoms): 616 to 765 s each on 16 vCPUs (AMD EPYC, Intel Xeon)."]}